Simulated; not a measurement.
{"formula": "Ac2HgPuO8", "space_group": "P2/m", "property": "Bader charges", "method": {"name": "r²SCAN, with Bader's analysis of the density", "program": "our DFT code", "known_error": "In our tests on over 100 crystals, our DFT code's and VASP's mean charges of an element differed by 0.01 e in the median, and by about 0.3 e at most, in perchlorates, where our DFT code's match a calculation with all the electrons."}, "notes": ["Sites are numbered by element in the order of the structure's list, and are given only where an element's atoms differ by 0.05 e or more.", "A Bader charge is not an oxidation state: in a salt it's usually smaller, and in an alloy it also counts how the atoms share the space.", "Our own script averages the atoms' charges, and gives any maximum of the density on a bond between two like atoms of a non-metal or metalloid to those atoms.", "The values leave out spin–orbit coupling.", "The remaining notes are on the crystal's structure and ground state.", "A partly filled 5f shell has several states in r²SCAN, and a calculation can end in one that is up to 0.1 eV per atom above the lowest, with another gap and another ranking of the magnetic orders.", "r²SCAN puts the filled 5f levels of plutonium too high and the empty ones too low, so the real gap may be much wider than r²SCAN's, as it was by 1.5 to 2 eV in our tests of three dioxides.", "r²SCAN can choose the wrong magnetic order, or give one to a crystal that really has none."], "caution": "The crystal's structure or ground state is in some doubt; see the notes after the results.", "values": {"mean_charges_e": {"Hg": 0.96, "Ac": 2.36, "Pu": 2.8, "O": -1.06}, "charges_of_unlike_sites_e": {"O1": -1.21, "O2": -1.01, "O3": -1.01}, "mean_basin_volumes_Å3": {"Hg": 23.8, "Ac": 22.3, "Pu": 12.6, "O": 14.6}}, "structure": {"cell": {"a": 4.436, "b": 8.219, "c": 5.46, "beta": 97.47}, "sites": [["Hg", "1a", 0, 0, 0], ["Ac", "2l", 0.5, 0.2496, 0.5], ["Pu", "1b", 0, 0.5, 0], ["O", "2m", 0.3286, 0, 0.2805], ["O", "2n", 0.397, 0.5, 0.2131], ["O", "4o", 0.0745, 0.3221, 0.773]], "relaxed_in": "r²SCAN", "starting_structure": "a calculated one from the Alexandria database"}, "ground_state": {"method": "r²SCAN", "program": "our DFT code", "energy_above_hull_meV_per_atom": 92, "magnetic_order": "antiferromagnetic"}, "notes_on_the_results": {"notes": ["The remaining notes are on the crystal's structure and ground state.", "The ground state's moments on plutonium are the spins alone, without the orbital moments that spin–orbit coupling brings. The real moments on plutonium, and their order, may be quite different, or they may vanish."]}, "run_times": {"this_property": ["Our DFT code, r²SCAN single point with Bader charges (24 atoms, 90 k-points, spin-polarised): 81 s on 16 vCPUs (Intel Xeon)."]}}